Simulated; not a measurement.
{"formula": "Cd2OSe", "space_group": "I-42d", "property": "point defect", "of": {"defect": "Li on Cd's site"}, "method": {"name": "HSE06 supercell at one k-point, with the atoms held where r²SCAN left them after a search in PBEsol, and corrected for its size", "program": "VASP 6.6.1, with our DFT code for the band gap and the permittivities, and pydefect 0.10.1 for the correction", "known_error": "Only two deep acceptors' levels were checked, which were 0.06 and 0.13 eV deeper than measured."}, "notes": ["Charges from +1 to −1 were calculated, in a supercell of 48 atoms whose images lie 10.4 Å apart. There, at one mean-value k-point, away from Γ, VASP relaxed nine defect structures with PBEsol, and then, with r²SCAN, the best at each charge that the defect held. A relaxation stops, often at its first step in the second functional, once it is predicted to gain under 4 meV more in the first or 8 meV in the second, and that gain is counted. One that runs out of steps may have up to 50 meV left. The size correction (after Kumagai and Oba) uses a static permittivity of 12.2 to 12.7 by axis, from our DFT code's perturbation theory with r²SCAN. That functional gives this crystal a direct gap of only 0.29 eV, so the permittivity is a rough one, from a coarse k-mesh that avoids the points of high symmetry.", "This Li has no valence electron left to give once the defect's charge is −1, so at +1 the further holes are on the host's atoms. Only the nearest neighbours are listed, so longer bonds may be left out.", "The remaining notes are on the crystal's structure and ground state.", "The gap of an oxide of Zn, Cd, In or tetravalent Sn in r²SCAN is often half the real one."], "caution": "Some of these results are doubtful; see the notes after them.", "structure": {"cell": {"a": 5.609, "c": 10.962}, "sites": [["Cd", "8d", 0.1815, 0.25, 0.125], ["O", "4a", 0, 0, 0], ["Se", "4b", 0, 0, 0.5]], "relaxed_in": "r²SCAN", "starting_structure": "a calculated one from the Alexandria database"}, "values": {"host_band_gap_eV": 0.84, "stable_charges": null, "transition_levels": [{"charges": "+1/-1", "above_valence_band_eV": null, "below_conduction_band_eV": null}]}, "ground_state": {"method": "r²SCAN", "program": "our DFT code", "energy_above_hull_meV_per_atom": 84, "magnetic_order": "none"}, "notes_on_the_results": {"notes": ["VASP then ran HSE06 on three of the defect's structures and on the perfect cell, with the atoms held. Those are the states that were stable in r²SCAN or might become so, and the hybrid hasn't tested any other charge. The valence-band top is the perfect cell's highest level, moved by r²SCAN's step from its k-point to the true top, and the gap of 0.8 eV is HSE06's by our DFT code.", "As the Fermi level rises through the gap, the defect's charge seems to go from +1 to −1. (+1/−1) isn't settled: at a charge of 0, not every starting structure settled in the search for a distortion that traps its electron. Whatever that state's energy, the charges +1 and −1 cross 0.76 eV above the valence-band top and 0.08 eV below the conduction-band bottom, so the donor level is at least that deep. The charge of −1 may not be stable at all, since the state at a charge of 0 may lie lower.", "Counting from the valence-band top, the study from r²SCAN's energies, in the same gap, has (+1/−1) at 0.66 eV.", "At a charge of −1, it has 2 O at 1.98 Å and 2 Se at 2.67 Å, where Cd had 2 O at 2.21 Å and 2 Se at 2.65 Å, and lies 0.3 Å off the site. At a charge of +1, it has 2 O at 1.93 Å and 2 Se at 2.71 Å, where Cd had 2 O at 2.21 Å and 2 Se at 2.65 Å, and lies 0.6 Å off the site, and 2 Se atoms have moved 0.8 Å towards the defect's site, and two Se have formed a bond of 2.40 Å.", "Not every starting structure settled in the search for a distortion that traps an electron at a charge of +1, so a lower state at a charge of 0 may have been missed.", "These further numbers aren't settled. By HSE06's own states, at +1, 0 and −1, (+1/0) lies 0.20 eV inside the conduction band."]}, "run_times": {"this_property": ["Our DFT code, r²SCAN single point (8 atoms, 75 k-points): 8 s on 4 vCPUs (Intel Xeon Platinum 8375C).", "Our DFT code, HSE06 single point (8 atoms, 5×5×5 k-mesh): 34 s on 16 vCPUs (AMD EPYC).", "Our DFT code, HSE06 single point with band energies (8 atoms, 5×5×5 k-mesh, bands at 3 k-points): 47 s on 16 vCPUs (AMD EPYC).", "Our DFT code, r²SCAN single point with band energies (8 atoms, 5×5×5 k-mesh, bands at 4 k-points): 7 s on 4 vCPUs (AMD EPYC).", "Our DFT code, r²SCAN DFPT permittivity and Born charges with their ground state (8 atoms, 75 k-points): 7.1 min on 4 vCPUs (Intel Xeon 6975P-C).", "Our DFT code, r²SCAN DFPT Γ-point phonons with their ground state (8 atoms, 75 k-points): 57 min on 4 vCPUs (Intel Xeon Platinum 8375C).", "pydefect, finite-size charge corrections, 13 runs: 2 to 3 s each on 4 vCPUs, summing to 35 s.", "Its runs, timed or not, include those on the perfect crystal, and the semilocal search for the defect's structures."]}}